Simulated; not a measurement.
{"formula": "Sr2AuGa4Ge3", "space_group": "P-4m2", "property": "optical response and colour of a metal", "method": {"name": "r²SCAN", "program": "dft", "known_error": "In our tests on 21 metals, its reflectance near 633 nm missed the measured one by 4 percentage points in the median, but by 19 to 28 in copper, TiN and AuAl₂, and in an earlier test by 38 in VN."}, "notes": ["The spectrum is that of independent particles, without local fields or spin–orbit coupling. The free electrons' damping isn't calculated, but taken as 0.1 eV. The transitions between bands are smeared by 0.1 eV, and their lifetimes, which would smooth peaks and dips, are left out.", "A reflectance is a flat surface's at normal incidence, and the colour is that of its mirror reflection in daylight. They and ε are means over polarisations. The film is free-standing and has that mean ε, and the sunlight is AM1.5G. The sphere is far smaller than the wavelength, and a value for a range is a mean over photon energy.", "The lowest plasmon is taken as the first energy at which ε₁ rises through zero with an ε₂ under 2, or under 5 if that zero is sharp. The strongest peak of energy loss can lie far higher. Over 8 eV ε₁ often grazes zero, so the plasmon can be many eV wide, and another zero could have counted. Its energy hasn't been tested against measurement."], "structure": {"cell": {"a": 4.608, "c": 10.198}, "sites": [["Sr", "2g", 0, 0.5, 0.2451], ["Au", "1a", 0, 0, 0], ["Ga", "1c", 0.5, 0.5, 0.5], ["Ga", "1d", 0, 0, 0.5], ["Ga", "2g", 0, 0.5, 0.8747], ["Ge", "1b", 0.5, 0.5, 0], ["Ge", "2g", 0, 0.5, 0.6245]], "relaxed_in": "r²SCAN", "starting_structure": "a calculated one from the Alexandria database"}, "values": {"unscreened_plasma_energy_of_free_electrons_eV": 4.41, "least_unscreened_plasma_energy_over_polarisations_eV": 1.54, "polarisation_of_plasmon_and_onset": "across c", "lowest_plasmon_eV": 13.13, "interband_onset_eV": null, "reflectance_percent": {"450 nm": 57, "550 nm": 60, "633 nm": 64, "650 nm": 63}, "permittivity_at_633_nm": {"ε1": -4.6, "ε2": 28}, "interband_ε2": {"0.5 eV": 82, "0.75 eV": 31, "1 eV": 26, "1.25 eV": 23, "1.5 eV": 22, "2 eV": 26, "3 eV": 16, "5 eV": 6.3}, "plasmonic_quality_−ε1/ε2_at_633_nm": 0.16, "colour_CIELAB": {"L*": 82, "a*": 2, "b*": 4, "C*": 4}, "sunlight_absorbed_by_an_opaque_piece_percent": 37, "daylight_through_a_10_nm_film_percent": 20, "width_of_hyperbolic_range_eV": 0.1, "absorption_of_a_small_sphere_in_water_um2_per_um3": {"400 to 700 nm": 13, "700 to 1350 nm": 4.3}, "mean_interband_ε2_from_800_to_2500_nm": 30}, "ground_state": {"method": "r²SCAN", "program": "dft", "energy_above_hull_meV_per_atom": 69, "magnetic_order": "none"}, "notes_on_the_results": {"notes": ["The free electrons' plasma energy is 4.41 eV (5.3 across c and 1.5 along c). The plasmon is given for light polarised across c, where the crystal conducts best. With the transitions between bands, the lowest plasmon lies at 13.13 eV, where that polarisation's ε₁ rises through zero and ε₂, with the free electrons' part, is 0.35.", "Up to 8 eV, the mean ε₂ of the transitions between bands has a local peak of 29 at 1.8 eV. For light polarised across c, the ε₂ of the transitions between bands is already over 1 at 0.3 eV, the lowest energy that is looked at, so no onset is given. A clear window, in which it stays under 1 just above the plasmon, is looked for only where the plasmon lies under 5 eV.", "At 633 nm, by axis, ε is −12 + 27i across c and 11 + 30i along c. Depending on the polarisation, it reflects 68% across c and 56% along c, a contrast of 11 points by the unrounded values.", "The absorption of a small sphere of it in water has no strong, clear peak between 0.5 and 5 eV, but rises to 76 μm² per μm³ by 5 eV. The sphere's plasmon needs ε₁ near −3.5 and a small ε₂.", "From 0.84 eV to 0.94 eV the crystal is hyperbolic: ε₁ is negative for one polarisation and positive for another, and in both larger in size than ε₂. The loss matters least at 0.90 eV, where ε is −37 + 32i across c and 20 + 18i along c. Its lower end is set by the positive ε₁, and just beyond it ε is 18 + 18i along c. Its upper end is set by the negative ε₁, and just beyond it ε is −31 + 32i across c."]}, "run_times": {"this_property": ["r²SCAN single point with independent-particle optics (10 atoms, 294 k-points, 147-point k-mesh for the optics, 140 bands, k·p interpolation between the k-points): 98 s on 4 vCPUs (AMD EPYC)."]}}